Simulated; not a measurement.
{"formula": "Co2MnSe4", "space_group": "Fd-3m", "property": "band gap and magnetic moments under pressure", "method": {"name": "r²SCAN, from cells of slightly less and more volume with the shape and atoms relaxed, at 0 K", "program": "dft", "known_error": "In our tests of r²SCAN on nine mostly stiff crystals without moments, the gap's dE/d ln V was on average 1.0 eV from the measured one and its dE/dP 7 meV per GPa, though a soft crystal's error per GPa can be many times that, and those tests say nothing of a magnet's slopes."}, "notes": ["The remaining notes are on the crystal's structure and ground state.", "r²SCAN can choose the wrong magnetic order, or give one to a crystal that really has none."], "caution": "Some of these results are doubtful; see the notes after them.", "structure": {"origin_choice": 2, "cell": {"a": 10.179}, "sites": [["Co", "16c", 0, 0, 0], ["Mn", "8b", 0.375, 0.375, 0.375], ["Se", "32e", 0.2349, 0.2349, 0.2349]], "relaxed_in": "r²SCAN", "starting_structure": "a calculated one from the Alexandria database"}, "values": {"gap_slope_with_pressure_meV_per_GPa": 3.7, "gap_slope_with_log_volume_eV": -0.32, "least_direct_gap_slope_with_log_volume_eV": 0.2, "log_moment_slope_with_log_volume": 0.3, "hydrostatic_bulk_modulus_GPa": 86.5}, "ground_state": {"method": "r²SCAN", "program": "dft", "energy_above_hull_meV_per_atom": 28, "band_gap_eV": 0.75, "magnetic_order": "antiferromagnetic"}, "notes_on_the_results": {"notes": ["With 2% less and more volume (steps of 0.02 in ln V), and the shape and atoms relaxed, in the same magnetic order, the pressure changes by +1.80 and −1.66 GPa, which is a bulk modulus of 86.5 GPa.", "The r²SCAN gap changes by +7 meV when squeezed and by −6 meV when stretched, so dE/d ln V is −0.32 eV and dE/dP is 3.7 meV per GPa.", "The least direct gap changes by −4 meV when squeezed and by +3 meV when stretched, so its dE/d ln V is 0.20 eV and its dE/dP is −2.3 meV per GPa.", "The integral of the spin density's size, which is 0.70 μB per atom, changes by −0.63% when squeezed and by +0.57% when stretched, so d ln m/d ln V is 0.30.", "A slope of under 1 eV in the volume is within the method's error, so even its sign is unsure.", "The remaining notes are on the crystal's structure and ground state.", "Without a U, the gap in r²SCAN of a compound with moments on an open d shell can be several times too narrow."]}, "run_times": {"this_property": ["r²SCAN relaxation in a fixed cell, 3 runs (14 atoms, 6×6×6 k-mesh, spin-polarised): from 10 s to 19 s (both of those: 2 steps) on 16 vCPUs (AMD EPYC), summing to 45 s.", "r²SCAN single point with band energies, 3 runs (14 atoms, 6×6×6 k-mesh, bands at 9 k-points, spin-polarised): 29 to 30 s each on 4 vCPUs (AMD EPYC), summing to 89 s.", "Together these used 18 vCPU-minutes."]}}